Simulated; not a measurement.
{"formula": "DyGa3", "space_group": "Pm-3m", "property": "Bader charges", "method": {"name": "r²SCAN, with Bader's analysis of the density", "program": "our DFT code", "known_error": "In our tests on ten compounds of lanthanides with 4f in the core, our DFT code's charge on the lanthanide was 0.03 to 0.08 e higher than VASP's, and no other element's differed by more."}, "notes": ["A Bader charge is not an oxidation state: in a salt it's usually smaller, and in an alloy it also counts how the atoms share the space.", "Our own script averages the atoms' charges, and gives any maximum of the density on a bond between two like atoms of a non-metal or metalloid to those atoms.", "Electrons between the atoms, as in an electride, count as an atom's unless the density has a maximum there.", "The remaining notes are on the crystal's structure and ground state.", "A real form can lie above another if it is made at high pressure or temperature. DFT can also misrank two forms, as r²SCAN puts rutile above anatase, and hcp Co above bcc.", "Dy is calculated as trivalent, with its 4f electrons held in the core, so their moment and levels are left out. Its PAW file is pslibrary's, regenerated with an added f projector that was set by agreement with VASP."], "caution": "The crystal's structure or ground state is in some doubt; see the notes after the results.", "structure": {"cell": {"a": 4.23}, "sites": [["Dy", "1a", 0, 0, 0], ["Ga", "3c", 0, 0.5, 0.5]], "relaxed_in": "r²SCAN", "starting_structure": "a calculated one from the Materials Project"}, "values": {"mean_charges_e": {"Dy": 1.34, "Ga": -0.45}, "mean_basin_volumes_Å3": {"Dy": 16.3, "Ga": 19.8}}, "ground_state": {"method": "r²SCAN", "program": "our DFT code", "energy_above_hull_meV_per_atom": 33, "magnetic_order_without_4f_moments": "none"}, "notes_on_the_results": {"notes": ["The remaining notes are on the crystal's structure and ground state.", "The crystal lies 33 meV per atom above another structure of this formula, one from the Materials Project in space group P6_3/mmc."]}, "run_times": {"this_property": ["Our DFT code, r²SCAN single point with Bader charges (4 atoms, 2,916 k-points): 9 s on 4 vCPUs (AMD EPYC)."]}}